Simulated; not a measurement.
{"what": "Decomposition of TaBr5 in the gas", "formula": "TaBr5", "about": "The first step by which one uncharged molecule falls into two, in the gas, which competes with atomic layer deposition. Routes of several steps, chains of radicals, reactions between molecules and those on surfaces weren't searched, and any of them can be far faster. The molecule is a precursor, a co-reactant or a possible by-product of a cycle that deposits a conductor, and may never have been made. Formulas show which atoms are joined, and no multiple bonds.", "method": {"program": "The DFT code, in Gaussian basis sets, with all electrons and scalar relativity (X2C), but for the values that are marked as in plane waves.", "search": "The learned potential OrbMol-v2 searched each species' shapes, conformers and spins. It also ranked the breaking of every bond outside a ring, and the usual eliminations, in which an atom or group moves through a ring of up to six to another that then leaves. It sought the saddles of up to six with low products. DFT followed the loss of each ligand from a metal, and what the potential found likeliest of the rest. Retro-ene steps, those that break two bonds of a ring, and most within one alkyl group weren't searched.", "structures": "The lowest few forms of each low spin, and the saddles, were relaxed in PBE0-D3(BJ), which also gave the harmonic vibrations. That used x2c-TZVPPall on C and H, and the energies' basis on other atoms.", "energies": "Single points on those structures, each with a search for lower electronic states, in x2c-TZVPPall (quadruple zeta from K on) with added diffuse functions, and with no counterpoise correction. Open shells are unrestricted, and so is a singlet where that lowers it. Each species has the spin that is lowest in ωB97M-V, which is the main method, and a saddle has the molecule's. ωB97M(2) is a double hybrid, which can fail badly for a partly filled d shell.", "CCSD(T)": "On restricted Hartree–Fock orbitals, in x2c-TZVPPall, plus MP2's change on going to x2c-QZVPPall with added diffuse functions. Hf to Hg instead have cc-pwCVTZ-PP and cc-pwCVQZ-PP, with core potentials. The valence is correlated, with any shells just under it. It isn't extrapolated to a complete basis.", "plane_waves": "Four functionals that are used on metals' surfaces are shown for comparison, and enter no rate. They are PAW single points on the same structures and spins, with 10 Å or more between periodic images, and cutoffs centred on 510 or 570 eV. RPBE has no dispersion, and optB88-vdW is close kin to rev-vdW-DF2, so their agreement shows little.", "thermal_terms": "An ideal gas of rigid rotors with unscaled harmonic vibrations, in one conformer. The entropy of modes under about 100 cm⁻¹ is damped by Grimme's formula. All the methods share these terms, and the spin–orbit shift.", "charges_and_bond_orders": "Intrinsic charges come from the DFT code's own form of intrinsic atomic orbitals, and bond orders are Wiberg–Mayer indices in similar orbitals.", "rates": "A channel with a saddle has transition-state theory's rate, with no tunnelling. One without is a rough ceiling, as no path was calculated: the equilibrium constant, times the rate at which its products would rejoin at every collision of hard spheres 5 Å across. That ceiling and kT/h cap every channel. A barrier to rejoining, a change of spin or the need to line up can make the real rate lower by powers of ten. Each is then slowed to 100 Pa of N2 by Lindemann and Hinshelwood's formula, with strong collisions and harmonic states. They're forward rates alone, and an error of 10 kJ/mol changes one 8-fold at 300 °C. The shared entropies' error can be tenfold too, and isn't in the spread."}, "check_against_measurements": "On 30 measured transition metals' bond enthalpies (nearly all to F, Cl or methyl, and none of them to Zr or Hf), ωB97M-V is off by a mean of 18 kJ/mol (4.8%), and passes the marks that were set beforehand. On 19 measured enthalpies of splitting dimers (halides of Li, Na, K, Al, Ga, In, Sn and Fe, and Al2Me6), ωB97M-V is off by a mean of 5 kJ/mol (3.1%), and passes the marks that were set beforehand. Its cases on iron's chlorides hadn't all given a value. Those had too few cases like this molecule's fastest channel to check it. Against 5 measured rates of silanes' and aluminium alkyls' eliminations at high pressure, the rates were off by a mean factor of 18.1 in ωB97M-V, 19.8 in PBE0-D3(BJ) and 86.0 in r²SCAN-D4. As free-energy barriers, in ωB97M-V, 8 differences between them of over 0.2 eV (0.68 on average) were 29% off, and 100% had the right sign. So ωB97M-V missed our pass mark (tenfold, with differences under 50% off and 85% right in sign). No transition metal's rate was checked, nor the slowing at low pressure.", "searched": {"starts_of_the_molecule": 20, "channels_ranked_by_the_learned_potential": 2, "saddles_sought": 0, "saddles_that_it_found": 0}, "channels": [{"reaction": "TaBr5 → TaBr4 + Br", "how": "a ligand leaves the metal", "products_less_the_molecule": {"enthalpy_at_298_K_kJ_per_mol": {"ωB97M-V": 248.7, "PBE0-D3(BJ)": 274.0, "r²SCAN-D4": 284.0, "ωB97M(2)": 275.5, "CCSD(T)": 271.6}, "agreement": "They agree on its sign, and span 35 kJ/mol, or 14% of ωB97M-V's.", "the_same_in_plane_waves": {"rev-vdW-DF2": 297.5, "r²SCAN+rVV10": 289.2, "optB88-vdW": 295.0, "RPBE": 255.1}, "spin–orbit_shift_within_those_kJ_per_mol (self-consistent two-component PBE0's)": -17.1, "PBE0-D3(BJ)_entropy_at_298_K_and_1_bar_J_per_mol_K": 145}, "ceiling_on_the_forward_rate_at_300_°C": {"log10_per_s_in_100_Pa_of_N2": {"ωB97M-V": -5.7, "PBE0-D3(BJ)": -7.9, "r²SCAN-D4": -8.8, "ωB97M(2)": -8.0, "CCSD(T)": -7.7}, "in_ωB97M-V": {"at_high_pressure": {"log10_per_s": -5.5, "Arrhenius_energy_kJ_per_mol": 245, "log10_of_the_prefactor_per_s": 16.9}, "log10_of_the_share_of_10_Pa_of_this_reactant_that_this_step_alone_would_split_at_equilibrium": -5.6}}}], "oligomers": {"Ta2Br10 → 2 TaBr5": {"enthalpy_at_298_K_kJ_per_mol": {"ωB97M-V": 60.8, "PBE0-D3(BJ)": 60.2, "r²SCAN-D4": 41.8, "ωB97M(2)": 74.5}, "agreement": "They agree on its sign, and span 33 kJ/mol, or 54% of ωB97M-V's.", "the_same_in_plane_waves": {"rev-vdW-DF2": 43.1, "r²SCAN+rVV10": 54.1, "optB88-vdW": 50.0, "RPBE": -30.6}, "spin–orbit_shift_within_those_kJ_per_mol (self-consistent two-component PBE0's)": -2.1, "PBE0-D3(BJ)_entropy_at_298_K_and_1_bar_J_per_mol_K": 196}, "log10_of_the_share_of_formula_units_that_are_single_in_10_Pa": {"100 °C": {"ωB97M-V": 0.0, "PBE0-D3(BJ)": 0.0, "r²SCAN-D4": 0.0, "ωB97M(2)": 0.0}, "200 °C": {"ωB97M-V": 0.0, "PBE0-D3(BJ)": 0.0, "r²SCAN-D4": 0.0, "ωB97M(2)": 0.0}, "300 °C": {"ωB97M-V": 0.0, "PBE0-D3(BJ)": 0.0, "r²SCAN-D4": 0.0, "ωB97M(2)": 0.0}, "400 °C": {"ωB97M-V": 0.0, "PBE0-D3(BJ)": 0.0, "r²SCAN-D4": 0.0, "ωB97M(2)": 0.0}}}, "these_channels_together": {"conditions": "10 Pa of the vapour in 100 Pa of N2. In ωB97M-V at 300 °C the fastest is TaBr5 → TaBr4 + Br, which has only a ceiling. Each channel is weighted by the share of the formula units that are in its reactant.", "fastest_of_them_at_300_°C": "the same in every method", "log10_of_the_ceiling_on_the_forward_rate_per_s": {"100 °C": {"ωB97M-V": -17.5, "PBE0-D3(BJ)": -21.1, "r²SCAN-D4": -22.5, "ωB97M(2)": -21.3, "CCSD(T)": -20.7}, "200 °C": {"ωB97M-V": -10.3, "PBE0-D3(BJ)": -13.0, "r²SCAN-D4": -14.1, "ωB97M(2)": -13.2, "CCSD(T)": -12.8}, "300 °C": {"ωB97M-V": -5.7, "PBE0-D3(BJ)": -7.9, "r²SCAN-D4": -8.8, "ωB97M(2)": -8.0, "CCSD(T)": -7.7}, "400 °C": {"ωB97M-V": -2.6, "PBE0-D3(BJ)": -4.4, "r²SCAN-D4": -5.1, "ωB97M(2)": -4.5, "CCSD(T)": -4.2}}, "spread_across_methods_in_powers_of_ten": {"100 °C": 4.9, "200 °C": 3.9, "300 °C": 3.1, "400 °C": 2.5}, "°C_at_which_the_ceiling_on_the_forward_rate_reaches_0.01_per_s": {"ωB97M-V": 430, "PBE0-D3(BJ)": 500, "r²SCAN-D4": 530, "ωB97M(2)": 505, "CCSD(T)": 490}, "°C_at_which_TaBr5 → TaBr4 + Br_alone_would_split_1%_of_10_Pa_of_its_reactant_at_equilibrium": {"ωB97M-V": 565, "PBE0-D3(BJ)": 650, "r²SCAN-D4": 685, "ωB97M(2)": 655, "CCSD(T)": 645}}, "species": [{"species": "TaBr5", "spin_in_ωB97M-V": "singlet", "in_PBE0-D3(BJ)": {"ligands": [{"ligand": "Br", "count": 2, "distances_Å": {"Ta–Br": [2.469]}, "summed_bond_order": 0.99, "intrinsic_charge_e": -0.26}, {"ligand": "Br", "count": 3, "distances_Å": {"Ta–Br": [2.418]}, "summed_bond_order": 1.1, "intrinsic_charge_e": -0.19}], "centre's_charge_e": {"intrinsic": 1.09, "Bader": 2.34}, "dipole_moment_D": 0.0, "highest_filled_level_eV": -8.23, "orbital_gap_eV": 4.51, "zero_point_energy_kJ_per_mol": 11.2, "entropy_at_298_K_J_per_mol_K": 447, "atoms_Å": "Ta 0.000 0.000 0.000; Br 0.442 2.351 0.610; Br -0.442 -2.351 -0.609; Br -2.105 0.086 1.187; Br 2.012 -0.679 1.156; Br 0.092 0.588 -2.343"}}, {"species": "Ta2Br10", "spin_in_ωB97M-V": "singlet", "in_PBE0-D3(BJ)": {"ligands": [{"ligand": "Br", "count": 4, "distances_Å": {"Ta–Br": [2.415]}, "summed_bond_order": 1.13, "intrinsic_charge_e": -0.16}, {"ligand": "Br, bridging", "count": 2, "distances_Å": {"Ta–Br": [2.706, 2.706]}, "summed_bond_order": 0.98, "intrinsic_charge_e": -0.26}, {"ligand": "Br", "count": 4, "distances_Å": {"Ta–Br": [2.459]}, "summed_bond_order": 1.01, "intrinsic_charge_e": -0.24}], "distances_from_the_first_centre_to_the_others_Å": [4.169], "first_centre's_charge_e": {"intrinsic": 1.06, "Bader": 2.37}, "atoms_Å": "Ta 0.000 0.000 0.000; Br -0.984 0.584 2.127; Br -1.804 -1.162 -1.107; Br 2.298 1.199 0.779; Br 0.999 -2.073 0.866; Br -0.570 2.162 -1.023; Ta 3.843 0.797 -1.406; Br 4.827 0.213 -3.533; Br 4.413 -1.365 -0.383; Br 1.546 -0.402 -2.185; Br 2.844 2.870 -2.272; Br 5.648 1.959 -0.299"}}, {"species": "TaBr4", "spin_in_ωB97M-V": "doublet", "spins_relaxed_in_DFT": ["doublet"], "in_PBE0-D3(BJ)": {"ligands": [{"ligand": "Br", "count": 4, "distances_Å": {"Ta–Br": [2.41]}, "summed_bond_order": 1.1, "intrinsic_charge_e": -0.25}], "centre's_charge_e": {"intrinsic": 0.98, "Bader": 2.02}, "atoms_Å": "Ta 0.000 0.000 0.000; Br 0.705 -2.011 -1.125; Br -2.208 0.433 -0.864; Br 0.303 -0.480 2.343; Br 1.202 2.059 -0.355"}}, {"species": "Br", "spin_in_ωB97M-V": "doublet"}], "relaxed_again_in_plane_waves": {"method": "From the same search, relaxed in rev-vdW-DF2 with the spin held, and with vibrations by finite differences. Its entropy is harmonic, at 1 bar, with softer modes raised to 50 cm⁻¹.", "species": [{"species": "TaBr5", "in_rev-vdW-DF2": {"spin": "singlet", "entropy_at_298_K_J_per_mol_K": 462, "wavenumbers_cm⁻¹_(imaginary_as_negative)": "36 36 94 94 112 114 114 189 236 244 267 268"}}, {"species": "Ta2Br10", "in_rev-vdW-DF2": {"spin": "singlet", "entropy_at_298_K_J_per_mol_K": 749, "wavenumbers_cm⁻¹_(imaginary_as_negative)": "31 32 33 34 59 62 63 64 77 78 87 95 100 105 108 108 116 121 137 145 155 160 214 214 237 242 246 250 254 260"}}]}, "run_times": ["search over shapes, conformers and spins, with the learned potential OrbMol-v2, 3 runs (5 to 12 atoms): 25 to 47 s each on 4 vCPUs (AMD EPYC).", "rev-vdW-DF2 relaxations and vibrations in plane waves, in the DFT code (6 atoms): 789 s on 8 vCPUs (AMD EPYC).", "single points in four functionals in plane waves, in the DFT code, 4 runs (1 to 6 atoms): 75 to 257 s each on 8 vCPUs (AMD EPYC).", "rev-vdW-DF2 relaxations and vibrations in plane waves, in the DFT code (12 atoms): 1,005 s on 16 vCPUs (AMD EPYC).", "single points in four functionals in plane waves, in the DFT code, 2 runs (12 atoms): 120 to 158 s each on 16 vCPUs (AMD EPYC).", "PBE0-D3(BJ) relaxations and vibrations, in the DFT code, 2 runs (5 to 6 atoms): 1,129 to 1,732 s each on 8 vCPUs (AMD EPYC).", "single points in four functionals, with PBE0's charges and bond orders, in the DFT code, 2 runs (5 to 6 atoms): 155 to 251 s each on 8 vCPUs (AMD EPYC).", "survey of the ways to fall apart, with the learned potential OrbMol-v2 (6 atoms): 34 s on 4 vCPUs (AMD EPYC).", "PBE0 single points without and with spin–orbit coupling, in the DFT code (6 atoms): 29 s on 8 vCPUs (AMD EPYC).", "CCSD(T) in a triple-zeta basis, and MP2 in a quadruple-zeta one, in the DFT code (6 atoms): 294 s on 16 vCPUs (AMD EPYC).", "PBE0-D3(BJ) relaxations and vibrations, in the DFT code (12 atoms): 4,031 s on 16 vCPUs (AMD EPYC).", "single points in four functionals, with PBE0's charges and bond orders, in the DFT code (12 atoms): 325 s on 16 vCPUs (AMD EPYC).", "PBE0 single points without and with spin–orbit coupling, in the DFT code (12 atoms): 27 s on 16 vCPUs (AMD EPYC).", "PBE0 single points without and with spin–orbit coupling, in the DFT code, 2 runs (2 to 5 atoms): 3 to 132 s each on 4 vCPUs (AMD EPYC).", "CCSD(T) in a triple-zeta basis, and MP2 in a quadruple-zeta one, in the DFT code, in which at least one calculation stopped for want of memory (5 atoms): 151 s on 16 vCPUs (AMD EPYC).", "CCSD(T) in a triple-zeta basis, and MP2 in a quadruple-zeta one, in the DFT code (5 atoms): 611 s on 32 vCPUs (AMD EPYC).", "PBE0-D3(BJ) relaxations and vibrations, in the DFT code (1 atoms): 6 s on 4 vCPUs (AMD EPYC).", "single points in four functionals, with PBE0's charges and bond orders, in the DFT code (1 atoms): 5 s on 4 vCPUs (AMD EPYC).", "CCSD(T) in a triple-zeta basis, and MP2 in a quadruple-zeta one, in the DFT code (1 atoms): 4 s on 4 vCPUs (AMD EPYC)."]}